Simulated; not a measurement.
{"formula": "Rb2TlNi3F12", "space_group": "R-3m", "property": "magnetic ground state among collinear orders", "method": {"name": "r²SCAN+U (U = 2.4 eV on Ni)", "program": "dft", "known_error": "On oxides and halides with a U in our tests, it told rightly whether a magnet has a net moment or is an antiferromagnet in 158 of 184, missed measured ordered moments by 0.3 μB on average, and gave an order to 10 of 11 that really have none. Its competing phases and elements may have used any of our builds. Put on one zero, their energies agreed within 0.13 meV per atom in nine of ten, but about one magnetic run in fifty ended in another state."}, "notes": ["The moments are spins alone, and a site's is that within a sphere whose radius is about 0.4 of its atom's shortest bond.", "A label such as F2 counts that element's sites, in the structure's order.", "The values with spin–orbit coupling rest on a further run, with no atom moved and the spins started along c. All the others leave it out."], "caution": "Some of these results are doubtful; see the notes after them.", "structure": {"cell": {"a": 7.243, "c": 18.216}, "sites": [["Rb", "6c", 0, 0, 0.3881], ["Tl", "3a", 0, 0, 0], ["Ni", "9d", 0.5, 0, 0.5], ["F", "18h", 0.1298, 0.8702, 0.1741], ["F", "18h", 0.1527, 0.8473, 0.9429]], "relaxed_in": "r²SCAN+U (U = 2.4 eV on Ni)", "starting_structure": "a calculated one from the Alexandria database"}, "values": {"magnetic_order": "antiferromagnetic", "kind_of_order_is_decided_in_this_method": false, "net_moment_μB_per_formula_unit": 0.0, "site_moments_μB": {"Ni": [1.53, -1.53], "F2": [0.03, -0.03]}, "with_spin_orbit": {"sizes_of_spin_moments_μB": {"Ni": 1.53}}, "without_it_on_the_same_k_points": {"sizes_of_spin_moments_μB": {"Ni": 1.53}}, "list_of_orders": [{"order": "the ground state's order (spins opposed in none of the Ni–Ni pairs at 3.62 Å and all at 6.42 Å)", "energy_meV_per_magnetic_atom": -0.4}, {"order": "parallel spins", "energy_meV_per_magnetic_atom": 0}, {"order": "spins opposed in 1/3 of the Ni–Ni pairs at 3.62 Å and 5/6 at 6.42 Å", "energy_meV_per_magnetic_atom": 36}, {"order": "spins opposed in 1/3 of the Ni–Ni pairs at 3.62 Å and 2/3 at 6.42 Å", "energy_meV_per_magnetic_atom": 36}]}, "ground_state": {"method": "r²SCAN+U", "program": "dft", "energy_above_hull_meV_per_atom": 21}, "notes_on_the_results": {"notes": ["By their coarse meshes of k-points, the list's energies can be several meV off.", "The magnetic order is undecided, since the lowest states are too close to rank with confidence. One of them has a net moment of 5.0 μB per formula unit, and the values are for another. Spins are parallel out to 6.27 Å, and opposed in all of the Ni–Ni pairs at 6.42 Å and in none at 7.24 Å. The spins form alternating (001) layers, 6.1 Å apart. The pairs that F bridges at over 140° are Ni–F–Ni at 3.62 Å (143°), all parallel.", "This is the lowest state found from ten collinear starts. The list's distances and energies, per Ni, are from rougher runs with fewer k-points, on the structure relaxed from parallel spins. With the full k-points, and relaxed only where that promised a gain, this state lies 0.4 meV per Ni below parallel spins. Relaxing this order promised next to no gain, so its structure is the one to which the parallel start relaxed. The list leaves out further states, from +36 up.", "The electrons with a U may settle in several states, and this is the lowest that a search found in this cell.", "The crystal comes out as a metal with its U, which suits insulators: a U favours moments, and an order of charges or orbitals that would open a gap can be missed."]}}